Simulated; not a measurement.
{"material": "amorphous Si₀.₅Ti₀.₅O₁.₇₁N₀.₁₉ on 4H-SiC", "family": "amorphous insulators on GaN and silicon carbide", "design": {"channel": "4H-SiC", "host": "Ti", "guest": "Si", "share": 0.5, "nitrogen": 0.1}, "what": "one cell of amorphous Si₀.₅Ti₀.₅O₁.₇₁N₀.₁₉", "formula": "Ti19N8O64Si19", "method": "Quenched from the melt with the learned potential PET-MAD, which also gave the vibrations, and relaxed with its cell in r²SCAN (our DFT code). The gap with vibrations is from one snapshot, so its difference from the gap at rest is noisy. A gap is at Γ. It passes over one filled level for every 20 anions, and up to as many empty ones that are spread over fewer than ten atoms. The optical permittivity is from r²SCAN in VASP.", "check_against_measurements": {"summary": "Barriers for holes were compared with 18 photoemission values from three groups, mostly of simple oxides on GaN. A change of insulator within one group's values was 0.63 eV off, against 1.03 eV for predicting no change, but among the metal oxides alone it was hardly better than predicting no change. Barriers for electrons failed the same check (1.6 eV off, no better than no change), and oxynitrides, the interface's own dipole and the other properties are unchecked.", "properties": {"barrier for holes": {"bar": "missed, with an error in a change of 0.63 eV, where 0.5 was allowed and predicting no change gives 1.03", "least_change_taken_as_resolved": "0.65 eV"}}, "failed": {"barrier for electrons": "an error in a change of 1.63 eV, against a bar of 0.50 and 1.60 for predicting no change"}}, "known_limit": "Against 12 measured cases on GaN and SiC, ten of this method's conduction edges were within about 0.8 eV, as often high as low. MgO's was about 3 eV too low, and that of an oxide of Al and Ti 1.5 eV too high. So a change in the barrier for electrons between insulators was no better than predicting none.", "caveats": ["By our own rule, a cell is partly crystallised if its cations' strongest Bragg peak is over half a perfect crystal's. Glassy ones have 0.15 to 0.4 of it, and some lie between.", "The hybrid's gaps of these glasses can miss those of real films by about 2 eV either way. Silica's is 9.9 eV against a measured 8.9 (Afanas'ev and Stesmans, 2000), and MgO's barriers on GaN are 2.3 eV for holes and 0.1 for electrons, against a measured 1.2 and 2.8 (Supardan and colleagues, 2019)."], "quench_ps": 13.8, "partly_crystallised": false, "density_g_cm3": 2.406, "optical_permittivity_zz": 2.787, "gap_ev": {"r2scan": 3.29, "hse06": 4.387, "dielectric_dependent_pbe0": 6.16, "dielectric_dependent_pbe0_with_vibrations": 6.032}, "cations": {"Si": {"anions_around": 4.0, "median_bond_angstrom": 1.626}, "Ti": {"anions_around": 4.579, "median_bond_angstrom": 1.858}}, "largest_force_left_ev_angstrom": 0.045, "structure_from_learned_potential": {"lattice_angstrom": [[12.118, 0.0, 0.0], [0.0, 12.118, 0.0], [0.0, 0.0, 12.118]], "sites_fractional": [["O", 0.6445, 0.0461, 0.645], ["Ti", 0.9747, 0.8079, 0.0504], ["O", 0.9583, 0.7067, 0.5351], ["N", 0.8356, 0.2878, 0.322], ["O", 0.4183, 0.5225, 0.3003], ["Ti", 0.9312, 0.1815, 0.8046], ["Ti", 0.5432, 0.5414, 0.2128], ["Ti", 0.0569, 0.14, 0.5635], ["Ti", 0.3751, 0.8375, 0.2582], ["O", 0.2, 0.5298, 0.3328], ["Si", 0.2996, 0.4938, 0.2498], ["O", 0.287, 0.3619, 0.2246], ["N", 0.4842, 0.7391, 0.2299], ["O", 0.5232, 0.9487, 0.8017], ["O", 0.3306, 0.8258, 0.0109], ["O", 0.1366, 0.6745, 0.7582], ["Si", 0.2981, 0.2857, 0.1159], ["O", 0.8884, 0.8429, 0.9354], ["O", 0.7304, 0.1425, 0.4741], ["O", 0.4179, 0.9689, 0.1913], ["Si", 0.901, 0.04, 0.19], ["Si", 0.0688, 0.5209, 0.3081], ["Si", 0.0655, 0.211, 0.1467], ["O", 0.6885, 0.8441, 0.2058], ["O", 0.0164, 0.0863, 0.1457], ["O", 0.1262, 0.0208, 0.5015], ["O", 0.8528, 0.7154, 0.1408], ["Si", 0.6139, 0.112, 0.5321], ["N", 0.234, 0.649, 0.9338], ["O", 0.3682, 0.5107, 0.853], ["O", 0.8055, 0.0851, 0.1092], ["Si", 0.7781, 0.1606, 0.3516], ["O", 0.949, 0.1291, 0.6664], ["O", 0.3792, 0.0111, 0.6437], ["O", 0.0627, 0.8316, 0.3866], ["Ti", 0.8591, 0.9142, 0.8109], ["N", 0.0461, 0.6777, 0.025], ["Si", 0.7766, 0.6108, 0.0831], ["N", 0.6473, 0.6376, 0.1266], ["O", 0.9919, 0.2935, 0.0693], ["Si", 0.8137, 0.8099, 0.2301], ["O", 0.9905, 0.2329, 0.4711], ["O", 0.4407, 0.3786, 0.6782], ["O", 0.2467, 0.7762, 0.21], ["Ti", 0.4401, 0.9374, 0.5311], ["Ti", 0.2963, 0.6555, 0.7905], ["Si", 0.1889, 0.2377, 0.7636], ["Si", 0.6902, 0.1476, 0.1386], ["N", 0.8388, 0.4889, 0.1197], ["O", 0.8803, 0.0537, 0.8605], ["O", 0.9314, 0.648, 0.7803], ["Ti", 0.5639, 0.3026, 0.0443], ["O", 0.2758, 0.1447, 0.8045], ["Si", 0.5317, 0.2819, 0.6789], ["Ti", 0.4488, 0.0676, 0.0811], ["O", 0.3058, 0.5546, 0.6698], ["O", 0.724, 0.8774, 0.7518], ["O", 0.1634, 0.213, 0.6339], ["O", 0.7863, 0.6348, 0.951], ["O", 0.6268, 0.3498, 0.9143], ["O", 0.0582, 0.2553, 0.2716], ["O", 0.1077, 0.8746, 0.0548], ["O", 0.004, 0.4308, 0.3831], ["Ti", 0.0248, 0.7408, 0.6686], ["Si", 0.9712, 0.3033, 0.3612], ["O", 0.7608, 0.4897, 0.7943], ["N", 0.5864, 0.1196, 0.053], ["O", 0.1492, 0.8072, 0.5931], ["O", 0.2411, 0.3607, 0.7654], ["O", 0.0601, 0.4843, 0.1803], ["Ti", 0.4463, 0.8566, 0.9252], ["O", 0.0736, 0.229, 0.8317], ["Si", 0.5908, 0.7659, 0.1435], ["Ti", 0.2053, 0.7573, 0.0638], ["O", 0.3136, 0.3541, 0.0039], ["O", 0.6741, 0.1295, 0.2718], ["Ti", 0.2752, 0.5018, 0.9876], ["O", 0.9029, 0.9038, 0.181], ["O", 0.652, 0.3306, 0.7041], ["O", 0.1286, 0.4705, 0.9683], ["O", 0.3998, 0.0167, 0.9414], ["Ti", 0.0773, 0.6061, 0.8964], ["O", 0.1928, 0.2034, 0.1093], ["O", 0.3339, 0.8775, 0.4248], ["Si", 0.6115, 0.9279, 0.7022], ["O", 0.5173, 0.4324, 0.1096], ["Ti", 0.4062, 0.0721, 0.7873], ["O", 0.5568, 0.8251, 0.0246], ["O", 0.5306, 0.033, 0.4608], ["O", 0.494, 0.1892, 0.7701], ["O", 0.967, 0.868, 0.7167], ["O", 0.945, 0.4948, 0.9118], ["Ti", 0.1734, 0.8837, 0.473], ["Si", 0.8494, 0.5696, 0.8527], ["Ti", 0.9845, 0.4435, 0.0588], ["Si", 0.3411, 0.4446, 0.7359], ["O", 0.5434, 0.2223, 0.5601], ["Si", 0.9688, 0.7375, 0.4056], ["O", 0.0054, 0.6349, 0.3299], ["O", 0.85, 0.781, 0.3541], ["O", 0.3985, 0.7615, 0.8124], ["O", 0.5448, 0.8585, 0.6059], ["O", 0.2898, 0.5561, 0.1289], ["O", 0.8246, 0.2846, 0.8275], ["Si", 0.7171, 0.3637, 0.8154], ["O", 0.8736, 0.0684, 0.3183], ["N", 0.6932, 0.2895, 0.1262], ["Ti", 0.762, 0.3911, 0.2198], ["O", 0.6545, 0.4715, 0.2863], ["O", 0.4116, 0.2141, 0.1173]]}, "structure_after_r2scan": {"lattice_angstrom": [[11.93, -0.226, 0.11], [-0.226, 12.355, -0.108], [0.11, -0.108, 12.082]], "sites_fractional": [["O", 0.6447, 0.0497, 0.6438], ["Ti", 0.9694, 0.8134, 0.0457], ["O", 0.9558, 0.709, 0.542], ["N", 0.8409, 0.2854, 0.319], ["O", 0.4279, 0.5216, 0.3006], ["Ti", 0.9306, 0.1787, 0.8059], ["Ti", 0.5545, 0.5164, 0.2132], ["Ti", 0.055, 0.1434, 0.5624], ["Ti", 0.3583, 0.8515, 0.2561], ["O", 0.2062, 0.5319, 0.3317], ["Si", 0.3065, 0.4941, 0.2485], ["O", 0.291, 0.3642, 0.2206], ["N", 0.4727, 0.7708, 0.2325], ["O", 0.5264, 0.9516, 0.8016], ["O", 0.3329, 0.8358, 0.0025], ["O", 0.1417, 0.6735, 0.7547], ["Si", 0.2969, 0.293, 0.1069], ["O", 0.8727, 0.8441, 0.9392], ["O", 0.7296, 0.1491, 0.4746], ["O", 0.394, 0.9848, 0.1901], ["Si", 0.8967, 0.0357, 0.1915], ["Si", 0.072, 0.5228, 0.3113], ["Si", 0.0619, 0.215, 0.1465], ["O", 0.69, 0.8387, 0.2103], ["O", 0.0107, 0.0914, 0.1446], ["O", 0.1201, 0.025, 0.5012], ["O", 0.8525, 0.7135, 0.1433], ["Si", 0.6116, 0.1126, 0.5327], ["N", 0.2385, 0.6509, 0.9328], ["O", 0.3749, 0.5148, 0.8536], ["O", 0.7975, 0.0672, 0.1106], ["Si", 0.7766, 0.1626, 0.3502], ["O", 0.9462, 0.1245, 0.6672], ["O", 0.3786, 0.0052, 0.6441], ["O", 0.063, 0.8308, 0.3902], ["Ti", 0.8598, 0.9166, 0.8141], ["N", 0.0436, 0.6891, 0.0156], ["Si", 0.7721, 0.6087, 0.0895], ["N", 0.64, 0.6351, 0.1403], ["O", 0.986, 0.2972, 0.0762], ["Si", 0.8149, 0.8058, 0.2352], ["O", 0.9914, 0.2367, 0.4734], ["O", 0.4496, 0.3783, 0.6836], ["O", 0.2331, 0.7777, 0.196], ["Ti", 0.4388, 0.9339, 0.5294], ["Ti", 0.3034, 0.6531, 0.7884], ["Si", 0.1912, 0.2368, 0.7647], ["Si", 0.6886, 0.1392, 0.1374], ["N", 0.835, 0.4899, 0.1206], ["O", 0.8824, 0.0538, 0.8677], ["O", 0.9316, 0.6474, 0.785], ["Ti", 0.5703, 0.2892, 0.0399], ["O", 0.2731, 0.1433, 0.8031], ["Si", 0.5325, 0.2783, 0.6805], ["Ti", 0.433, 0.0719, 0.0774], ["O", 0.3125, 0.548, 0.6703], ["O", 0.7271, 0.8837, 0.7436], ["O", 0.1652, 0.2144, 0.6341], ["O", 0.7788, 0.628, 0.9562], ["O", 0.6289, 0.3414, 0.9103], ["O", 0.0649, 0.2583, 0.2727], ["O", 0.1012, 0.8863, 0.046], ["O", 0.0091, 0.4309, 0.3864], ["Ti", 0.0277, 0.742, 0.6743], ["Si", 0.976, 0.3045, 0.3633], ["O", 0.7627, 0.4843, 0.7944], ["N", 0.5797, 0.113, 0.0555], ["O", 0.1507, 0.8141, 0.5978], ["O", 0.2464, 0.3583, 0.7696], ["O", 0.0586, 0.4898, 0.1823], ["Ti", 0.4571, 0.8554, 0.9209], ["O", 0.0737, 0.2285, 0.8352], ["Si", 0.5857, 0.7652, 0.1484], ["Ti", 0.2006, 0.7715, 0.0513], ["O", 0.3081, 0.3629, 0.9977], ["O", 0.6696, 0.1332, 0.2718], ["Ti", 0.278, 0.5088, 0.9879], ["O", 0.9052, 0.9021, 0.1873], ["O", 0.6595, 0.3216, 0.6991], ["O", 0.1258, 0.4774, 0.972], ["O", 0.3963, 0.0173, 0.9367], ["Ti", 0.0782, 0.6075, 0.8941], ["O", 0.1893, 0.2091, 0.1012], ["O", 0.3253, 0.8827, 0.4243], ["Si", 0.6132, 0.9317, 0.698], ["O", 0.5249, 0.4169, 0.1069], ["Ti", 0.4026, 0.0704, 0.7881], ["O", 0.5605, 0.8146, 0.0239], ["O", 0.5304, 0.0308, 0.4595], ["O", 0.4935, 0.1884, 0.7729], ["O", 0.9746, 0.8667, 0.7296], ["O", 0.9435, 0.4978, 0.9148], ["Ti", 0.1696, 0.8908, 0.4781], ["Si", 0.8475, 0.568, 0.857], ["Ti", 0.9847, 0.4445, 0.0597], ["Si", 0.3478, 0.4438, 0.7384], ["O", 0.5362, 0.2164, 0.5616], ["Si", 0.9684, 0.7348, 0.4113], ["O", 0.0085, 0.6323, 0.3393], ["O", 0.8501, 0.7739, 0.3577], ["O", 0.4123, 0.7571, 0.8108], ["O", 0.5451, 0.8607, 0.6025], ["O", 0.3051, 0.5543, 0.1292], ["O", 0.8294, 0.2841, 0.8272], ["Si", 0.722, 0.3582, 0.8115], ["O", 0.8678, 0.0682, 0.3192], ["N", 0.7048, 0.2764, 0.1153], ["Ti", 0.7686, 0.3794, 0.214], ["O", 0.6612, 0.4511, 0.2885], ["O", 0.4087, 0.2211, 0.0995]]}, "run_times": ["r²SCAN and HSE06 on the channel's crystal in our DFT code (8 atoms): 8 s on 16 vCPUs (Intel Xeon).", "melt, quench and vibrations of the glass with PET-MAD, 6 runs (110 atoms): 1,489 to 2,947 s each on 4 vCPUs (AMD EPYC).", "r²SCAN relaxation of the glass in our DFT code, 6 runs (110 atoms): 223 to 643 s each on 16 vCPUs (Intel Xeon).", "levels of the glass in our DFT code, once with HSE06 and twice with dielectric-dependent PBE0, 6 runs (110 atoms): 568 to 1,059 s each on 16 vCPUs (Intel Xeon).", "melt and quench of the insulator on the channel with PET-MAD, 10 runs (284 atoms): 925 to 2,142 s each on 16 vCPUs (AMD EPYC, Intel Xeon).", "r²SCAN relaxation of the stack in our DFT code, 10 runs (380 atoms): 222 to 560 s each on 16 vCPUs (Intel Xeon)."]}